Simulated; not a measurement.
{"formula": "Sr2P2S6", "space_group": "P2_1/c", "property": "refractive index and optical absorption", "method": {"name": "r²SCAN by independent particles, moved to HSE06's gap, without excitons, local fields, phonons or spin–orbit coupling", "program": "dft", "known_error": "In our tests on 54 crystals with direct gaps over 1.2 eV, it missed the refractive index measured below the gap by 3% on average, while Abbe numbers were about a quarter too high, and absorption near the edge was often only half the measured."}, "notes": ["Coordinates of k are in the reciprocal axes of the conventional cell.", "The remaining notes are on the crystal's structure and ground state.", "The gap in r²SCAN is typically 20 to 30% too narrow, by our tests."], "values": {"refractive_index_at_long_wavelengths": 2.19, "electronic_permittivity": 4.81, "refractive_index_at_589_nm": 2.27, "refractive_index_at_589_nm_by_polarisation": {"along b": 2.24, "at 46° from a": 2.27, "at 12° from c": 2.31}, "birefringence_at_long_wavelengths": 0.07, "birefringence_at_589_nm": 0.076, "abbe_number": 21, "onset_of_direct_absorption_at_1_per_μm_eV": 4.45, "onset_above_band_gap_eV": 0.17, "onset_of_direct_absorption_at_10_per_μm_eV": 4.64, "direct_absorption_at_589_nm_per_μm": 0, "efficiency_of_an_ideal_solar_cell_0.5_μm_thick_by_direct_absorption_percent": 0.0}, "structure": {"cell": {"a": 6.718, "b": 7.63, "c": 11.441, "beta": 124.26}, "sites": [["Sr", "4e", 0.2092, 0.1133, 0.2493], ["P", "4e", 0.1285, 0.6071, 0.0655], ["S", "4e", 0.0894, 0.2024, 0.9415], ["S", "4e", 0.2794, 0.688, 0.9633], ["S", "4e", 0.3602, 0.5037, 0.2588]], "relaxed_in": "r²SCAN", "starting_structure": "a calculated one from the Materials Project"}, "ground_state": {"method": "r²SCAN", "program": "dft", "energy_above_hull_meV_per_atom": 0, "magnetic_order": "none"}, "notes_on_the_results": {"notes": ["Every transition is moved up by 0.72 eV, which makes the least direct gap 4.27 eV, as in HSE06. That is also its band gap.", "The transition across r²SCAN's least direct gap, at the zone-boundary point k = (0.5, 0, 0), is weak: its Kane energy 2|p|²/m is 0.19 eV, as a mean over polarisations. The first transition at that point whose mean Kane energy is 1 eV or more lies 0.20 eV higher.", "Some polarisation reaches 1 per μm at 4.38 eV, and at 4.52 eV all of them do, a spread of 0.14 eV.", "Up to 11 eV, the mean ε₂, smoothed, has peaks of 7.2 at 5.7 eV, 7.5 at 7.2 eV and 7.1 at 8.5 eV.", "The onsets share the error of HSE06's gap. In our tests on crystals other than halides to which it gave 4 to 6 eV, HSE06 missed 14 measured band gaps by 0.4 eV on average, nearly always too narrow, and 28 edges of absorption by as much, either way."]}, "run_times": {"this_property": ["HSE06 single point with band energies (20 atoms, 12 k-points, bands at 1 k-point): 39 s on 16 vCPUs (AMD EPYC).", "r²SCAN single point with independent-particle optics, 2 runs (20 atoms, 36 k-points): 17 s (1 k-point for the optics, 65 empty bands) and 9.9 min (109 empty bands) on 4 vCPUs.", "Together these used 51 vCPU-minutes."]}}